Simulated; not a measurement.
{"formula": "MoZn2", "space_group": "Fd-3m", "property": "optical response and colour of a metal", "method": {"name": "r²SCAN", "program": "dft", "known_error": "In our tests on 21 metals, its reflectance near 633 nm missed the measured one by 4 percentage points in the median, but by 19 to 28 in copper, TiN and AuAl₂, and in an earlier test by 38 in VN."}, "notes": ["The spectrum is that of independent particles, without local fields or spin–orbit coupling. The free electrons' damping isn't calculated, but taken as 0.1 eV. The transitions between bands are smeared by 0.1 eV, and their lifetimes, which would smooth peaks and dips, are left out.", "A reflectance is a flat surface's at normal incidence, and the colour is that of its mirror reflection in daylight. They and ε are means over polarisations. The film is free-standing and has that mean ε, and the sunlight is AM1.5G. The sphere is far smaller than the wavelength, and a value for a range is a mean over photon energy. The dip is the lowest clear local minimum from 390 to 750 nm, and its place is only rough.", "The lowest plasmon is taken as the first energy at which ε₁ rises through zero with an ε₂ under 2, or under 5 if that zero is sharp. The strongest peak of energy loss can lie far higher. Over 8 eV ε₁ often grazes zero, so the plasmon can be many eV wide, and another zero could have counted. Its energy hasn't been tested against measurement."], "caution": "The crystal's structure or ground state is in some doubt; see the notes after the results.", "values": {"unscreened_plasma_energy_of_free_electrons_eV": 3.27, "lowest_plasmon_eV": 17.31, "interband_onset_eV": null, "reflectance_percent": {"450 nm": 60, "550 nm": 58, "633 nm": 54, "650 nm": 55}, "permittivity_at_633_nm": {"ε1": 5.5, "ε2": 25}, "dip_in_reflectance": {"wavelength_nm": 620, "reflectance_percent": 54}, "interband_ε2": {"0.5 eV": 56, "0.75 eV": 31, "1 eV": 36, "1.25 eV": 38, "1.5 eV": 28, "2 eV": 25, "3 eV": 16, "5 eV": 8.4}, "colour_CIELAB": {"L*": 80, "a*": -3, "b*": -3, "C*": 4}, "sunlight_absorbed_by_an_opaque_piece_percent": 41, "daylight_through_a_10_nm_film_percent": 15, "absorption_of_a_small_sphere_in_water_um2_per_um3": {"400 to 700 nm": 11, "700 to 1350 nm": 4.1}, "mean_interband_ε2_from_800_to_2500_nm": 35}, "structure": {"origin_choice": 2, "cell": {"a": 6.899}, "sites": [["Mo", "8a", 0.125, 0.125, 0.125], ["Zn", "16d", 0.5, 0.5, 0.5]], "relaxed_in": "r²SCAN", "starting_structure": "a calculated one from the Open Quantum Materials Database"}, "ground_state": {"method": "r²SCAN", "program": "dft", "energy_above_hull_meV_per_atom": 49, "magnetic_order": "none"}, "notes_on_the_results": {"notes": ["The mean ε₁ first rises through zero at 0.72 eV, but with an ε₂ of 34 that is too damped to count as a plasmon. The lowest zero that is sharp, or has little loss, is the plasmon at 17.31 eV.", "Up to 8 eV, the mean ε₂ of the transitions between bands has a local peak of 19 at 6.7 eV. It is already over 1 at 0.3 eV, the lowest energy that is looked at, so no onset is given. A clear window, in which it stays under 1 just above the plasmon, is looked for only where the plasmon lies under 5 eV.", "The absorption of a small sphere of it in water has no strong, clear peak between 0.5 and 5 eV, but rises to 57 μm² per μm³ by 5 eV. The sphere's plasmon needs ε₁ near −3.5 and a small ε₂.", "The remaining notes are on the crystal's structure and ground state.", "Another structure of this formula, one built by analogy with a form of MoBe₂, in space group P6_3/mmc, lies 10 meV per atom below the crystal."]}, "run_times": {"this_property": ["r²SCAN single point with independent-particle optics (6 atoms, 9×9×9 k-mesh, 76 bands, k·p interpolation between the k-points): 25 s on 4 vCPUs (AMD EPYC)."]}}